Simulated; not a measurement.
{"material": "amorphous SiO₂/largely crystalline HfO₂ with an oxide layer of 75% Ac and 25% Y", "family": "dipole layers between amorphous silica and largely crystalline hafnia", "design": {"dopant": "Y", "codopant": "Ac", "share": 75}, "added_cations_1e14_per_cm2": {"Ac": 5.44, "Y": 1.81}, "method": "Learned potentials made this structure. NEP89 quenched the two films, and PET-MAD relaxed them, and then, with every mass set to 25 u, melted the middle of the stack at 5000 K, held it at 3200 K for 4.5 ps, cooled it to 1400 K in 9 ps and then to 100 K, and relaxed it. r²SCAN at 500 eV (PAW, Γ point, dipole correction) then relaxed it for up to 12 steps, towards 0.12 eV/Å. Atoms tagged 0 stayed where the potentials put them, and those tagged 2 moved as one body. The undoped stacks' and crystalline oxides' values were calculated beforehand in the DFT code, with the same PAW files. A threshold shift is the vacuum step of a blank, which is the same stack with a layer of HfO₂, less this stack's.", "check_against_measurements": "This method missed its check: for six elements, differences between mean shifts were 0.32 V off, where 0.25 was allowed and predicting no change gives 0.44. That supports a large change's direction, and not its size. The other quantities are unchecked. No measured shift was compared for Ac. Measured with Y alone, in other stacks: −0.14 V for 0.1 nm of its oxide, and −0.22 V for 0.7 nm (Zheng et al., IEEE Transactions on Electron Devices, 2022).", "limits": "There is no silicon channel, gate metal or fixed charge, and the layer was put at the interface by hand. The potentials have no explicit long-range electrostatics. PET-MAD's energies favour large dipoles more than r²SCAN's do, so it probably exaggerates differences between layers. The slab's free faces can set its gap. The melt's height is fixed by an assumed volume for each oxide, which the added thickness mostly repeats.", "note": "This is one small glass. Its step scatters from glass to glass by 0.6 to 1.2 V, depending on the layer, so only the mean of many is a prediction. A state's shares are as the DFT code divides it among the atoms, and another division would give other shares.", "zero_of_the_shifts": "The blank only adds HfO₂ to HfO₂, which should shift nothing, yet its vacuum step lies 0.26 ± 0.05 V from that of the stack with no layer, for an unknown cause. So the zero of these shifts is unsure by about that much, and those from the blank were mostly more negative than the measured ones.", "threshold_shift_of_all_cells_V": {"mean": -0.555, "standard_error": 0.07, "cells": 128, "mean_from_the_stack_with_no_layer": -0.291}, "r2SCAN": {"vacuum_step_hafnia_less_silica_eV": -2.151, "slab_gap_eV": 3.842, "highest_filled_state_shares": {"O": 0.94, "Si": 0.01, "Hf": 0.02, "Y": 0.02, "Ac": 0.02}, "lowest_empty_state_shares": {"O": 0.4, "Si": 0.0, "Hf": 0.6, "Y": 0.0, "Ac": 0.0}, "threshold_shift_V": 0.782, "largest_force_left_eV_per_angstrom": 0.075, "dopants": {"Ac": {"effective_coordination_number": 6.01, "oxygen_bond_angstrom": 2.565, "share_of_its_oxygens_on_Si": 0.5, "share_of_its_oxygens_on_Hf": 0.54}, "Y": {"effective_coordination_number": 3.98, "oxygen_bond_angstrom": 2.166, "share_of_its_oxygens_on_Si": 0.75, "share_of_its_oxygens_on_Hf": 0.25}}, "Si_O_Si_bridges": 41, "oxygens_on_one_Si": 15, "O_O_bonds": 0}, "structure_from_the_learned_potentials": {"cell_angstrom": [10.5, 10.5, 30.0], "elements": "O O Si O O O O Si Si O O Si O O O Si O O Si Si Si O O Si O O O Si O O Si Si O O O O O Si Si O O O Si Si O O Si O O Si O O O O O O O O O Si O Si Si O O O O Si Si O O Si Hf O O O Hf Hf O O O Hf O Hf O Hf Hf O O Hf Hf O O O O Hf O O O O Hf Hf O Hf Hf O O O O O O O O O Hf Hf Hf Hf O O O O O Hf O O Hf O O O O Hf O O O Hf Hf O O O Hf O O O O O O O Y O O O Ac Y O O O Ac O O Ac Ac Ac Ac", "tags": "10001011101011000110110111110011001110110101000100010101111001010000100011221212111121222222212221121212211211221112122212211111111212221122122111111111111111111111", "positions_angstrom": [[8.322, 0.253, 10.771], [0.514, 7.755, 8.212], [7.578, 5.099, 6.251], [5.448, 2.96, 7.605], [0.046, 9.944, 11.329], [6.96, 9.418, 6.034], [1.188, 7.571, 11.77], [0.264, 2.192, 12.978], [2.599, 0.556, 9.69], [1.35, 4.02, 5.666], [1.947, 9.615, 13.233], [0.034, 3.964, 6.651], [1.146, 1.23, 9.891], [6.856, 7.962, 13.563], [3.249, 5.728, 5.897], [6.077, 6.374, 8.505], [7.47, 6.648, 5.677], [9.553, 6.044, 9.725], [10.061, 0.782, 10.399], [3.808, 7.034, 6.661], [6.127, 3.37, 10.771], [7.588, 4.066, 10.339], [5.039, 7.69, 5.832], [5.585, 7.264, 17.477], [2.153, 5.182, 12.191], [6.272, 1.765, 10.582], [6.131, 9.584, 10.769], [1.664, 4.785, 13.692], [6.71, 7.757, 7.938], [0.316, 5.029, 7.842], [6.84, 0.346, 10.019], [2.834, 0.467, 12.746], [4.504, 6.445, 8.035], [2.979, 3.756, 7.738], [10.028, 1.322, 14.158], [3.194, 0.174, 11.177], [9.898, 1.972, 11.614], [4.164, 3.02, 8.562], [8.184, 5.586, 10.504], [2.01, 10.058, 16.217], [4.05, 3.232, 5.414], [1.863, 6.086, 9.763], [5.555, 2.891, 5.999], [0.666, 8.933, 12.431], [9.461, 0.794, 8.845], [3.743, 1.508, 8.97], [9.966, 0.881, 7.315], [0.92, 6.06, 14.382], [0.534, 10.145, 7.003], [2.902, 4.169, 6.147], [2.411, 9.718, 8.742], [6.648, 6.375, 10.035], [6.595, 4.036, 5.487], [5.784, 3.739, 12.286], [0.008, 2.388, 7.039], [9.967, 8.646, 13.507], [8.195, 6.11, 12.01], [2.934, 4.213, 14.493], [3.8, 7.101, 11.362], [0.559, 6.25, 8.853], [9.084, 4.483, 6.085], [6.073, 8.464, 14.898], [1.488, 8.949, 7.656], [4.818, 3.826, 9.844], [8.576, 0.774, 6.505], [6.12, 1.372, 5.824], [6.996, 5.216, 7.786], [7.029, 0.372, 6.76], [2.325, 6.504, 11.278], [2.605, 8.134, 6.771], [6.599, 0.377, 8.384], [6.583, 7.89, 6.313], [3.454, 1.935, 19.165], [4.943, 5.589, 20.162], [6.535, 5.595, 24.578], [1.616, 0.347, 22.772], [6.333, 3.951, 20.501], [2.727, 9.094, 23.054], [4.476, 8.447, 14.815], [9.393, 3.845, 22.573], [3.096, 2.068, 17.223], [3.265, 5.645, 18.797], [10.28, 9.121, 20.43], [1.018, 3.697, 20.569], [4.093, 2.097, 24.542], [6.155, 7.286, 20.731], [0.141, 0.343, 24.159], [4.146, 0.347, 22.578], [9.342, 2.096, 24.533], [2.73, 2.096, 23.063], [7.977, 5.594, 23.05], [9.34, 5.599, 24.529], [6.537, 9.09, 24.578], [1.851, 5.677, 17.31], [1.284, 2.095, 24.586], [5.392, 0.341, 24.163], [4.144, 3.844, 22.579], [2.402, 7.454, 19.191], [2.21, 0.28, 19.109], [6.862, 3.842, 22.771], [0.924, 7.462, 20.685], [5.39, 7.342, 24.156], [10.178, 7.545, 16.802], [5.391, 3.843, 24.164], [7.979, 2.094, 23.056], [7.212, 3.694, 18.698], [2.621, 3.826, 19.237], [1.613, 3.845, 22.773], [7.428, 5.646, 20.993], [2.25, 9.128, 21.018], [9.391, 7.343, 22.567], [6.863, 0.343, 22.769], [10.31, 3.885, 18.942], [4.774, 0.339, 18.848], [8.849, 2.131, 19.118], [0.138, 3.844, 24.162], [10.41, 5.719, 17.699], [2.727, 5.596, 23.056], [1.283, 5.597, 24.58], [9.395, 0.348, 22.571], [10.062, 6.696, 19.425], [4.141, 7.342, 22.572], [6.536, 2.091, 24.582], [6.232, 0.374, 20.416], [10.202, 0.61, 18.651], [10.239, 2.08, 20.715], [0.757, 0.349, 20.562], [7.563, 2.175, 20.901], [2.255, 2.045, 20.933], [0.365, 3.734, 13.517], [7.457, 9.018, 20.893], [0.138, 7.344, 24.154], [1.817, 5.584, 20.935], [1.61, 7.345, 22.762], [4.093, 9.092, 24.529], [7.977, 9.093, 23.048], [7.438, 3.626, 16.624], [5.0, 8.992, 20.555], [6.861, 7.344, 22.761], [1.285, 9.091, 24.578], [3.5, 9.219, 19.313], [9.342, 9.095, 24.524], [4.092, 5.597, 24.534], [4.77, 5.865, 17.442], [6.899, 4.756, 14.988], [7.51, 0.486, 18.957], [8.808, 2.235, 17.029], [6.556, 7.527, 16.182], [5.084, 3.714, 14.253], [5.935, 2.464, 15.883], [4.415, 8.412, 17.616], [6.719, 9.94, 15.151], [8.284, 10.38, 13.218], [5.783, 7.694, 11.614], [1.79, 1.718, 12.807], [6.632, 7.406, 18.73], [5.1, 2.34, 20.304], [2.082, 7.83, 15.627], [9.081, 4.925, 16.463], [4.023, 0.848, 13.752], [0.812, 1.478, 16.494], [8.827, 8.865, 18.548], [4.562, 0.436, 16.084], [8.823, 6.238, 14.298]]}, "structure_after_r2SCAN": {"cell_angstrom": [10.5, 10.5, 30.0], "elements": "O O Si O O O O Si Si O O Si O O O Si O O Si Si Si O O Si O O O Si O O Si Si O O O O O Si Si O O O Si Si O O Si O O Si O O O O O O O O O Si O Si Si O O O O Si Si O O Si Hf O O O Hf Hf O O O Hf O Hf O Hf Hf O O Hf Hf O O O O Hf O O O O Hf Hf O Hf Hf O O O O O O O O O Hf Hf Hf Hf O O O O O Hf O O Hf O O O O Hf O O O Hf Hf O O O Hf O O O O O O O Y O O O Ac Y O O O Ac O O Ac Ac Ac Ac", "tags": "10001011101011000110110111110011001110110101000100010101111001010000100011221212111121222222212221121212211211221112122212211111111212221122122111111111111111111111", "positions_angstrom": [[8.324, 0.318, 10.747], [0.514, 7.755, 8.212], [7.578, 5.099, 6.251], [5.448, 2.96, 7.605], [0.035, 10.005, 11.309], [6.96, 9.418, 6.034], [1.279, 7.701, 11.681], [0.264, 2.268, 12.921], [2.588, 0.57, 9.664], [1.35, 4.02, 5.666], [1.97, 9.733, 13.2], [0.034, 3.964, 6.651], [1.144, 1.261, 9.857], [6.909, 8.13, 13.525], [3.249, 5.728, 5.897], [6.077, 6.374, 8.505], [7.47, 6.648, 5.677], [9.565, 6.05, 9.736], [10.057, 0.832, 10.381], [3.808, 7.034, 6.661], [6.132, 3.39, 10.747], [7.602, 4.087, 10.343], [5.039, 7.69, 5.832], [5.488, 7.439, 17.359], [2.06, 5.235, 12.115], [6.265, 1.789, 10.556], [6.158, 9.608, 10.784], [1.59, 4.888, 13.63], [6.71, 7.757, 7.938], [0.316, 5.029, 7.842], [6.838, 0.367, 10.014], [2.841, 0.579, 12.678], [4.504, 6.445, 8.035], [2.979, 3.756, 7.738], [10.076, 1.386, 14.112], [3.199, 0.197, 11.137], [9.886, 2.041, 11.569], [4.164, 3.02, 8.562], [8.17, 5.618, 10.488], [2.021, 10.216, 16.24], [4.05, 3.232, 5.414], [1.896, 6.124, 9.716], [5.555, 2.891, 5.999], [0.706, 9.016, 12.389], [9.461, 0.794, 8.845], [3.743, 1.508, 8.97], [9.966, 0.881, 7.315], [0.842, 6.161, 14.296], [0.534, 10.145, 7.003], [2.902, 4.169, 6.147], [2.411, 9.718, 8.742], [6.633, 6.37, 10.017], [6.595, 4.036, 5.487], [5.792, 3.759, 12.256], [0.008, 2.388, 7.039], [10.055, 8.719, 13.502], [8.112, 6.242, 11.955], [2.861, 4.357, 14.447], [3.856, 7.052, 11.378], [0.559, 6.25, 8.853], [9.084, 4.483, 6.085], [6.059, 8.63, 14.817], [1.488, 8.949, 7.656], [4.822, 3.846, 9.824], [8.576, 0.774, 6.505], [6.12, 1.372, 5.824], [6.996, 5.216, 7.786], [7.029, 0.372, 6.76], [2.351, 6.551, 11.229], [2.605, 8.134, 6.771], [6.599, 0.377, 8.384], [6.583, 7.89, 6.313], [3.312, 2.186, 19.032], [4.773, 5.838, 20.044], [6.3, 5.848, 24.443], [1.381, 0.6, 22.637], [6.175, 4.196, 20.353], [2.492, 9.347, 22.919], [4.469, 8.586, 14.676], [9.158, 4.098, 22.438], [3.034, 2.339, 17.108], [3.117, 5.875, 18.632], [10.12, 9.355, 20.331], [0.863, 3.942, 20.419], [3.858, 2.35, 24.407], [5.964, 7.523, 20.589], [-0.094, 0.596, 24.024], [3.911, 0.6, 22.443], [9.107, 2.349, 24.398], [2.495, 2.349, 22.928], [7.742, 5.847, 22.915], [9.105, 5.852, 24.394], [6.302, 9.343, 24.443], [1.714, 5.906, 17.185], [1.049, 2.348, 24.451], [5.157, 0.594, 24.028], [3.909, 4.097, 22.444], [2.259, 7.69, 19.043], [2.041, 0.561, 18.958], [6.628, 4.095, 22.636], [0.779, 7.711, 20.515], [5.155, 7.595, 24.021], [9.981, 7.713, 16.622], [5.156, 4.096, 24.029], [7.744, 2.347, 22.921], [7.06, 3.923, 18.574], [2.475, 4.077, 19.128], [1.378, 4.098, 22.638], [7.254, 5.888, 20.875], [2.095, 9.391, 20.866], [9.156, 7.596, 22.432], [6.628, 0.596, 22.634], [10.167, 4.124, 18.816], [4.617, 0.574, 18.734], [8.695, 2.365, 18.989], [-0.097, 4.097, 24.026], [10.268, 5.948, 17.553], [2.492, 5.849, 22.921], [1.048, 5.85, 24.445], [9.16, 0.601, 22.436], [9.926, 6.953, 19.271], [3.906, 7.595, 22.437], [6.301, 2.344, 24.447], [6.073, 0.604, 20.266], [10.027, 0.82, 18.563], [10.081, 2.328, 20.602], [0.59, 0.592, 20.403], [7.398, 2.423, 20.783], [2.089, 2.289, 20.814], [0.331, 3.799, 13.48], [7.254, 9.282, 20.777], [-0.097, 7.597, 24.018], [1.639, 5.832, 20.826], [1.375, 7.598, 22.626], [3.858, 9.345, 24.394], [7.742, 9.346, 22.913], [7.298, 3.817, 16.503], [4.792, 9.194, 20.383], [6.626, 7.597, 22.626], [1.05, 9.344, 24.443], [3.318, 9.467, 19.114], [9.107, 9.348, 24.389], [3.857, 5.85, 24.399], [4.658, 6.048, 17.323], [6.739, 4.931, 14.906], [7.344, 0.729, 18.829], [8.698, 2.446, 16.934], [6.506, 7.678, 16.106], [4.968, 3.812, 14.171], [5.849, 2.617, 15.807], [4.337, 8.6, 17.5], [6.684, 10.1, 15.118], [8.294, 10.466, 13.152], [5.843, 7.701, 11.617], [1.789, 1.819, 12.692], [6.51, 7.596, 18.632], [4.95, 2.588, 20.181], [2.015, 8.016, 15.444], [8.968, 5.08, 16.37], [4.024, 1.032, 13.652], [0.733, 1.663, 16.426], [8.675, 9.079, 18.394], [4.49, 0.586, 15.995], [8.781, 6.404, 14.267]]}, "run_times": ["melt and quench of 2 cells with the learned potential PET-MAD, 64 runs (164 atoms): 2,298 to 8,428 s each on 4 vCPUs (AMD EPYC, Intel Xeon).", "r²SCAN relaxation, 128 runs (164 atoms): 363 to 3,059 s each on 16 vCPUs (AMD EPYC, Intel Xeon).", "HSE06 single point, 4 runs (164 atoms): 1,008 to 1,417 s each on 16 vCPUs (AMD EPYC, Intel Xeon)."]}